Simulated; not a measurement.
{"formula": "SrTl", "space_group": "Pm-3m", "property": "relaxed structure and formation energy", "method": {"name": "r²SCAN", "program": "our DFT code", "known_error": "On alloys and other crystals with few anions or none in our tests, it missed measured formation enthalpies by 0.05 eV per atom and volumes by 1.5% on average. Its competing phases and elements may have used one too. Put on one zero, their energies agreed within 0.13 meV per atom in nine of ten, but about one magnetic run in fifty ended in another state."}, "notes": ["A learned potential took the relaxation's first steps, and DFT finished it. No distortion of lower symmetry was looked for, except any that an order of spins or orbitals brings, so the crystal may be unstable against one.", "The values with spin–orbit coupling rest on a further run, with no atom moved. All the others leave it out. In our tests on six compounds, our DFT code and VASP differed by 0.01 eV per atom on average in the coupling's effect on the formation energy.", "The hull is built from a list of measured and predicted phases of these elements, in the same method. Most of those were relaxed by a learned potential and then loosely by DFT, which in a few left the potential's cell as it was.", "Without spin–orbit coupling, which lowers free atoms of Tl, Pb, Bi and Po, the cohesive energy is too high.", "The states at the Fermi level are averaged over about 0.1 eV.", "The formation energy is relative to fcc Sr (ferromagnetic in r²SCAN, unlike the real metal; the moments lower it by about 8 meV per atom) and hcp Tl."], "values": {"formation_energy_eV_per_atom": -0.518, "energy_above_hull_meV_per_atom": 0, "cohesive_energy_eV_per_atom": 2.46, "band_gap_eV": 0.0, "states_at_fermi_level_per_eV_per_atom": 0.52, "unenhanced_sommerfeld_coefficient_mJ_per_K2_per_mol_of_atoms": 1.23, "density_g_per_cm3": 7.22, "volume_Å3_per_atom": 33.58, "magnetic_order": "none", "formation_energy_with_spin_orbit_eV_per_atom": -0.574, "band_gap_with_spin_orbit_eV": 0.0, "states_at_fermi_level_with_spin_orbit_per_eV_per_atom": 0.55, "dimensions_of_bonding": 3, "is_polar": false, "nearest_neighbours_Å": {"Sr–Tl": 3.52}, "neighbours": {"Sr": "8 Tl at 3.52 Å and 6 Sr at 4.06 Å", "Tl": "8 Sr at 3.52 Å [cube]"}, "lowest_mixture_of_other_formulas": [{"formula": "Sr6Tl5", "space_group": "Immm", "share_of_atoms": 0.786, "formation_energy_eV_per_atom": -0.471, "structure_is_from": "Alexandria"}, {"formula": "SrTl2", "space_group": "P6_3/mmc", "share_of_atoms": 0.214, "formation_energy_eV_per_atom": -0.447, "structure_is_from": "the Materials Project"}], "energy_above_that_mixture_meV_per_atom": -52}, "measured": ["Measured at an unlisted temperature: a = 4.038 Å (Annali di Chimica (Roma) 56, 1306, 1966; COD 1527197). The relaxed volume is 2.0% larger.", "Measured: volume 32.92 Å³/atom (diffraction).", "Measured: volume 32.58 Å³/atom (diffraction)."], "structure": {"cell": {"a": 4.065}, "sites": [["Sr", "1a", 0, 0, 0], ["Tl", "1b", 0.5, 0.5, 0.5]], "relaxed_in": "r²SCAN", "before_relaxation": {"source": "a measured one from the Crystallography Open Database", "space_group": "Pm-3m", "cell": {"a": 4.038}, "sites": [["Sr", "1a", 0, 0, 0], ["Tl", "1b", 0.5, 0.5, 0.5]]}}, "notes_on_the_results": {"notes": ["Learned potentials relaxed some other structures of this formula and put them higher, and DFT didn't calculate them, so one may still be lower. The nearest is in space group Fdd2, and is estimated to lie about 15 meV per atom higher.", "The relaxed crystal is itself among the listed phases, one from the Materials Project, and the Materials Project or the COD lists a sample in its space group.", "No moments survive from a start with parallel spins."]}, "run_times": {"relaxation_and_ground_state": ["Our DFT code, r²SCAN single point, 3 runs (2 atoms): from 5 s (128 k-points, spin-polarised) to 5 s (864 k-points, light settings) on 4 vCPUs (AMD EPYC), summing to 15 s.", "Our DFT code, r²SCAN relaxation, 2 runs (2 atoms, 4 steps): 6 s (1,372 k-points) and 11 s (3,456 k-points) on 4 vCPUs (AMD EPYC).", "Our DFT code, r²SCAN single point with band energies (2 atoms, 686 k-points, bands at 140 k-points): 6 s on 4 vCPUs (AMD EPYC).", "Our DFT code, r²SCAN single point with density of states (2 atoms, 2,048 k-points): 6 s on 4 vCPUs (AMD EPYC).", "Our DFT code, r²SCAN+SOC single point with density of states (2 atoms, 2,048 k-points): 10 s on 4 vCPUs (AMD EPYC).", "Together these used 3.6 vCPU-minutes."]}}